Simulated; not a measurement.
{"formula": "La2Pd4AgGa3", "space_group": "P-4m2", "property": "electric field gradients and quadrupole couplings", "method": {"name": "r²SCAN", "program": "our DFT code", "known_error": "In our tests on 74 crystals, 83 quadrupole couplings of various elements lay typically 10% from the measured ones, and within 25% four times in five, though small ones can be far off."}, "notes": ["The gradients are for atoms at rest. Vzz is the tensor's principal value of largest size. A coupling is the size of eQVzz/h, for the isotope's tabulated quadrupole moment Q (Stone, IAEA, INDC(NDS)-0833, 2021). A site's number counts its element's sites in the structure's order."], "caution": "Some of these results are doubtful; see the notes after them.", "values": {"sites": {"La": {"Vzz_1e21_V_per_m2": -4.26, "asymmetry": 0.55, "isotope": "139La", "quadrupole_coupling_size_MHz": 21.2, "highest_NQR_line_MHz": 4.41}, "Pd1": {"Vzz_1e21_V_per_m2": 3.15, "asymmetry": 0.0, "isotope": "105Pd", "quadrupole_coupling_size_MHz": 50.3, "highest_NQR_line_MHz": 15.1}, "Pd2": {"Vzz_1e21_V_per_m2": 2.97, "asymmetry": 0.0, "isotope": "105Pd", "quadrupole_coupling_size_MHz": 47.3, "highest_NQR_line_MHz": 14.2}, "Pd3": {"Vzz_1e21_V_per_m2": -5.97, "asymmetry": 0.8, "isotope": "105Pd", "quadrupole_coupling_size_MHz": 95.3, "highest_NQR_line_MHz": 26.1}, "Ag": {"Vzz_1e21_V_per_m2": 2.62, "asymmetry": 0.0}, "Ga1": {"Vzz_1e21_V_per_m2": -5.29, "asymmetry": 0.0, "Vzz_axis": "along c", "isotope": "69Ga", "quadrupole_coupling_size_MHz": 21.9, "highest_NQR_line_MHz": 10.9}, "Ga2": {"Vzz_1e21_V_per_m2": -2.84, "asymmetry": 0.1, "Vzz_axis": "along c (towards a neighbouring Pd)", "isotope": "69Ga", "quadrupole_coupling_size_MHz": 11.7, "highest_NQR_line_MHz": 5.88}}}, "structure": {"cell": {"a": 4.292, "c": 10.811}, "sites": [["La", "2g", 0, 0.5, 0.2499], ["Pd", "1a", 0, 0, 0], ["Pd", "1b", 0.5, 0.5, 0], ["Pd", "2g", 0, 0.5, 0.6481], ["Ag", "1c", 0.5, 0.5, 0.5], ["Ga", "1d", 0, 0, 0.5], ["Ga", "2g", 0, 0.5, 0.8789]], "relaxed_in": "r²SCAN", "starting_structure": "a calculated one from the Alexandria database"}, "ground_state": {"method": "r²SCAN", "program": "our DFT code", "energy_above_hull_meV_per_atom": 32, "magnetic_order": "none"}, "notes_on_the_results": {"notes": ["By Löwdin's projections, Ga1's p orbital along the axis of Vzz holds 0.83 electrons, and the two across it 0.76 each on average; Ga2's p orbital along the axis of Vzz holds 0.81 electrons, and the two across it 0.75 each on average. These counts move charge from anions to cations, so they compare only between sites with like neighbours, and to about 0.03 electron. In our tests an imbalance of under 0.2 electron followed the gradient poorly.", "The gradient at Pd1, Pd2 and Pd3 is what is left of large parts that cancel. In our repeats of gradients over 0.3 × 10²¹ V/m² that passed our other checks, our DFT code's and VASP's sizes differed by over a quarter at 3 of 36 sites of Pd and 12 of 55 of Pt.", "At La, Pd1, Pd2, Pd3 and Ag, a coarser mesh of k-points may change the gradient by up to a quarter, or by 0.04 × 10²¹ V/m² where it is small."]}, "run_times": {"this_property": ["Our DFT code, r²SCAN single point with electric field gradients, 2 runs (10 atoms): 22 s (968 k-points) and 26 s (1,960 k-points) on 16 vCPUs (AMD EPYC).", "Our DFT code, r²SCAN single point (10 atoms, 432 k-points): 44 s on 4 vCPUs (AMD EPYC).", "Together these used 16 vCPU-minutes."]}}